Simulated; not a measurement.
{"formula": "Y3IrSi2", "space_group": "Pnma", "property": "magnetic ground state among collinear orders", "method": {"name": "r²SCAN", "program": "dft", "known_error": "On metals with no moment on V to Ni or in an f shell in our tests, it told rightly whether a magnet has a net moment or is an antiferromagnet in 4 of 7, gave moments to 7 of 18 that have no magnetic order, and made weak magnets' moments several times too large. Its competing phases and elements may have used any of our builds. Put on one zero, their energies agreed within 0.13 meV per atom in nine of ten, but about one magnetic run in fifty ended in another state."}, "notes": ["The moments are spins alone, and a site's is that within a sphere whose radius is about 0.4 of its atom's shortest bond.", "A label such as Y1 counts that element's sites, in the structure's order.", "The values with spin–orbit coupling rest on a further run, with no atom moved and the spins started along c. All the others leave it out.", "The polarisation is averaged over about 0.1 eV."], "caution": "Some of these results are doubtful; see the notes after them.", "values": {"magnetic_order": "ferromagnetic", "kind_of_order_is_decided_in_this_method": false, "net_moment_μB_per_formula_unit": 0.56, "magnetisation_T": 0.048, "site_moments_μB": {"Y1": 0.05, "Y2": 0.06, "Y3": 0.08}, "spin_polarisation_at_fermi_level_percent": 33, "with_spin_orbit": {"net_spin_moment_μB_per_formula_unit": 0.57}, "without_it_on_the_same_k_points": {"net_spin_moment_μB_per_formula_unit": 0.59}, "list_of_orders": [{"order": "parallel spins", "energy_meV_per_magnetic_atom": 0}, {"order": "no moments", "energy_meV_per_magnetic_atom": 10.5}]}, "structure": {"cell": {"a": 11.496, "b": 4.167, "c": 11.387}, "sites": [["Y", "4c", 0.06, 0.25, 0.1225], ["Y", "4c", 0.2122, 0.25, 0.8022], ["Y", "4c", 0.3822, 0.25, 0.0571], ["Ir", "4c", 0.1288, 0.25, 0.3631], ["Si", "4c", 0.3033, 0.25, 0.4929], ["Si", "4c", 0.477, 0.25, 0.8115]], "relaxed_in": "r²SCAN", "starting_structure": "a calculated one from the Alexandria database"}, "ground_state": {"method": "r²SCAN", "program": "dft", "energy_above_hull_meV_per_atom": 35}, "notes_on_the_results": {"notes": ["By their coarse meshes of k-points, the list's energies can be several meV off.", "The magnetic order is undecided, since a rougher run with opposed spins, which are slight within the atomic spheres, ended near or below parallel spins and wasn't followed up. The values are for the lowest of the other states. DFT often gives a metal weak moments that the real one lacks, so this one's may not be real.", "No state is clearly lower than this one, of those found from nine collinear starts. The list's distances and energies, per Y, are from rougher runs with fewer k-points, on the structure relaxed from parallel spins. With the two compared states relaxed and with the full k-points, the best other state lies 9.5 meV per Y higher. One rougher run, whose opposed spins are slight within the atomic spheres, ended 3.8 meV per Y above parallel spins, and isn't counted among the other states. So parallel spins may lead by less or not at all."]}}